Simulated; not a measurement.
{"formula": "Ca3Pd5Al2", "space_group": "P4/mbm", "property": "relaxed structure and formation energy", "method": {"name": "r²SCAN", "program": "dft", "known_error": "On alloys and other crystals with few anions or none in our tests, it missed measured formation enthalpies by 0.05 eV per atom and volumes by 1.5% on average. Its competing phases and elements may have used any of our builds. Put on one zero, their energies agreed within 0.13 meV per atom in nine of ten, but about one magnetic run in fifty ended in another state."}, "notes": ["A learned potential took the relaxation's first steps, and DFT finished it. No distortion of lower symmetry was looked for, except any that an order of spins or orbitals brings, so the crystal may be unstable against one.", "The hull is built from a list of measured and predicted phases of these elements, in the same method. Most of those were relaxed by a learned potential and then loosely by DFT, which in a few left the potential's cell as it was.", "In our tests the cohesive energies of 22 transition metals missed by 0.4 eV per atom on average, and a compound carries its elements' errors in proportion.", "The states at the Fermi level are averaged over about 0.1 eV.", "A label such as Ca1 counts that element's sites, in the structure's order.", "The formation energy is relative to fcc Ca, fcc Pd (ferromagnetic in r²SCAN, unlike the real metal; the moments lower that metal by about 10 meV per Pd atom) and fcc Al.", "Our list of phases has no other structure of this formula, so none was compared."], "structure": {"cell": {"a": 10.395, "c": 3.594}, "sites": [["Ca", "2a", 0, 0, 0], ["Ca", "4g", 0.1765, 0.6765, 0], ["Pd", "2c", 0, 0.5, 0.5], ["Pd", "8j", 0.0693, 0.2231, 0.5], ["Al", "4g", 0.3801, 0.8801, 0]], "relaxed_in": "r²SCAN", "before_relaxation": {"source": "a calculated one from the Alexandria database", "space_group": "P4/mbm", "cell": {"a": 10.268, "c": 3.755}, "sites": [["Ca", "2a", 0, 0, 0], ["Ca", "4g", 0.1778, 0.6778, 0], ["Pd", "2c", 0, 0.5, 0.5], ["Pd", "8j", 0.0706, 0.223, 0.5], ["Al", "4g", 0.3832, 0.8832, 0]]}}, "values": {"formation_energy_eV_per_atom": -0.741, "energy_above_hull_meV_per_atom": 91, "cohesive_energy_eV_per_atom": 4.13, "band_gap_eV": 0.0, "states_at_fermi_level_per_eV_per_atom": 0.48, "unenhanced_sommerfeld_coefficient_mJ_per_K2_per_mol_of_atoms": 1.12, "density_g_per_cm3": 6.04, "volume_Å3_per_atom": 19.42, "magnetic_order": "none", "dimensions_of_bonding": 3, "is_polar": false, "nearest_neighbours_Å": {"Pd–Al": 2.48, "Ca–Al": 2.99, "Ca–Pd": 3.02}, "neighbours": {"Ca1": "8 Pd at 3.02 Å [cube]", "Ca2": "3 Al (1 at 2.99 and 2 at 3.14 Å), 10 Pd (2 at 3.16, 4 at 3.23 and 4 at 3.29 Å) and 2 Ca at 3.59 Å", "Pd1": "4 Al at 2.52 Å, 4 Pd at 2.97 Å and 4 Ca at 3.16 Å", "Pd2": "2 Al at 2.48 Å (93° apart), 2 Pd at 2.97 and 3.05 Å and 6 Ca (2 at 3.02, 2 at 3.23 and 2 at 3.29 Å)", "Al": "6 Pd (4 at 2.48 and 2 at 2.52 Å) and 3 Ca (1 at 2.99 and 2 at 3.14 Å)"}, "shortest_distances_of_other_pairs_Å": {"Al–Al": 3.53}, "lowest_mixture_of_other_formulas": [{"formula": "Ca2Pd3Al", "space_group": "R-3m", "share_of_atoms": 0.8, "formation_energy_eV_per_atom": -0.818, "structure_is_from": "Alexandria"}, {"formula": "CaPd3Al2", "space_group": "Imma", "share_of_atoms": 0.2, "formation_energy_eV_per_atom": -0.888, "structure_is_from": "our own calculations"}], "energy_above_that_mixture_meV_per_atom": 91}, "notes_on_the_results": {"notes": ["No lower state came from starting with parallel spins."]}, "run_times": {"relaxation_and_ground_state": ["The learned potential PET-MAD, first guess at the structure, which DFT may not use (20 atoms): 8 s on 4 vCPUs (Intel Xeon).", "r²SCAN single point, 4 runs (20 atoms): from 16 s (80 k-points, light settings) to 36 s (80 k-points, spin-polarised, light settings) on 4 vCPUs (Intel Xeon), summing to 2.0 min.", "r²SCAN single point (20 atoms, 224 k-points): 18 s on 16 vCPUs (Intel Xeon).", "r²SCAN relaxation, 2 runs (20 atoms): 24 s (108 k-points, 5 steps) and 50 s (224 k-points, 7 steps) on 16 vCPUs (Intel Xeon).", "r²SCAN single point with band energies (20 atoms, 112 k-points, bands at 90 k-points): 47 s on 16 vCPUs (Intel Xeon).", "Together these used 46 vCPU-minutes."]}}